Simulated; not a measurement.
{"formula": "CaPd4P2", "space_group": "P4_2/mnm", "property": "orbital make-up of the electronic states", "method": {"name": "r²SCAN, with Löwdin's projections of the states", "program": "our DFT code", "known_error": "In our tests on 61 crystals, our DFT code and VASP agreed within 0.05 eV on a centre and 1 point on a share nine times in ten, but another choice of orbitals often changes a share by 10 to 60% of itself, and typically moves a centre by 0.1 eV, or by 0.3 for an early metal's d and 0.7 for a metal's p."}, "notes": ["Our DFT code projects the states on free atoms' orbitals, made orthogonal by Löwdin's method, and our own script averages over energy, so counts and shares are approximate.", "A shell's centre is the mean energy of the middle 80% of its filled states, over all its element's atoms, and its marks are the means around their 10% and 90% points. Its count includes its share of the bonds, so a formally empty shell has one too.", "Energies are from the Fermi level, and states are counted down to −12 eV, or −17 for P 3p. A shell may have gaps between its marks, so its centre is a mean and needn't be a level. Weight in a distant band can pull a mark far out, and the centre too.", "Densities of states are of both spins, and are converged to about 5%, except beside narrow peaks and in dips. Those at the Fermi level are averaged over about 0.1 eV, so beside a steep edge they take in its tail.", "The rest of the states lies in shells that aren't named, such as most elements' outer s, or in no orbital, as between the atoms. Most metals' empty p shells aren't projected on, so their neighbours' counts and shares take in part of that weight.", "The empty d shell of Ca is projected on for the shares, and not for the counts.", "The d shell of Ca is wide enough to take in part of the neighbours' states, so its weight at the Fermi level can be too high."], "caution": "The crystal's structure or ground state is in some doubt; see the notes after the results.", "values": {"filled_shells": {"Pd 4d": {"electrons_per_atom": 9.3, "centre_eV": -3.51, "lower_mark_eV": -5.8, "upper_mark_eV": -1.6}, "P 3p": {"electrons_per_atom": 3.8, "centre_eV": -4.51, "lower_mark_eV": -6.6, "upper_mark_eV": -0.7}}, "states_at_the_fermi_level_per_eV_per_atom": 0.53, "mean_states_per_eV_per_atom_in_ranges_from_the_fermi_level": {"−1.5 to 0 eV": 0.48, "−0.3 to 0 eV": 0.41, "0 to 0.3 eV": 0.55, "0 to 1.5 eV": 0.35}, "shares_at_the_fermi_level_percent": {"Pd 4d": 46, "P 3p": 35, "Ca 3d": 8, "the rest": 11}, "states_at_the_fermi_level_per_eV_per_atom_of_its_element": {"Ca 3d": 0.31, "Pd 4d": 0.43, "P 3p": 0.64}}, "structure": {"cell": {"a": 7.776, "c": 3.715}, "sites": [["Ca", "2a", 0, 0, 0], ["Pd", "8i", 0.1781, 0.5743, 0], ["P", "4f", 0.2723, 0.2723, 0]], "relaxed_in": "r²SCAN", "starting_structure": "a calculated one from the Alexandria database"}, "ground_state": {"method": "r²SCAN", "program": "our DFT code", "energy_above_hull_meV_per_atom": 36, "magnetic_order": "none"}, "notes_on_the_results": {"notes": ["Within 1.5 eV of the Fermi level the density of states, per eV and atom and averaged over about 0.1 eV, is highest (0.63) at +0.35 eV. Within 1.5 eV of the Fermi level it is lowest (0.13) at +1.15 eV.", "The remaining notes are on the crystal's structure and ground state.", "The crystal lies 36 meV per atom above another structure of this formula, one built by analogy with a form of CePt₄P₂, in space group Pnma."]}, "run_times": {"this_property": ["Our DFT code, r²SCAN single point with density of states, 2 runs (14 atoms, 250 k-points, 1,458-point k-mesh for the density of states): 15 to 25 s each on 16 vCPUs (AMD EPYC).", "Of these, the runs added for the analysis of the shells (methods run: r²SCAN) used 6.7 vCPU-minutes.", "Of these, the runs added for the analysis of the Fermi level (methods run: r²SCAN) used 4.0 vCPU-minutes.", "A calculation may also rest on runs that weren't added for it."]}}